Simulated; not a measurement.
{"formula": "Sc12Fe6Ga", "space_group": "Im-3", "property": "electric field gradients and quadrupole couplings", "method": {"name": "r²SCAN", "program": "dft", "known_error": "In our tests on 74 crystals, none a known magnet or with a U, 83 quadrupole couplings lay typically 10% from the measured ones, but small ones can be far off, and in four salts with nearly degenerate d orbitals Fe's Mössbauer splittings were mostly 1.6 to 3 times too large."}, "notes": ["The gradients are for atoms at rest. Vzz is the tensor's principal value of largest size. A coupling is the size of eQVzz/h, for the isotope's tabulated quadrupole moment Q (Stone, IAEA, INDC(NDS)-0833, 2021).", "The gradients are those of the magnetic state, whose order, uneven filling of the orbitals or slight distortion can give a site a gradient or an asymmetry that the structure's symmetry forbids. Where it makes a site's atoms differ, the largest is given. An NQR line leaves out the hyperfine field of that order, which would split it.", "The remaining notes are on the crystal's structure and ground state.", "r²SCAN puts the magnetic metals Cr, Fe and Co too low in energy beside many of their compounds, so one that has been made can seem unstable, most of all where that element is among its competing phases.", "r²SCAN can give a metal moments that are too large, or that the real one lacks, and can choose the wrong order."], "caution": "Some of these results are doubtful; see the notes after them.", "structure": {"cell": {"a": 9.037}, "sites": [["Sc", "24g", 0, 0.1927, 0.2899], ["Fe", "12e", 0.1189, 0, 0.5], ["Ga", "2a", 0, 0, 0]], "relaxed_in": "r²SCAN", "starting_structure": "a calculated one from the Alexandria database"}, "values": {"sites": {"Sc": {"Vzz_1e21_V_per_m2": -2.92, "asymmetry": 0.03, "Vzz_axis": "at 78° to its shortest bond (to Fe)", "isotope": "45Sc", "quadrupole_coupling_size_MHz": 15.6, "highest_NQR_line_MHz": 3.33}, "Fe": {"Vzz_1e21_V_per_m2": -5.38, "asymmetry": 0.42}, "Ga": {"Vzz_1e21_V_per_m2": 0.0}}}, "ground_state": {"method": "r²SCAN", "program": "dft", "energy_above_hull_meV_per_atom": 112, "magnetic_order": "ferromagnetic"}, "notes_on_the_results": {"notes": ["Among the atoms of Sc, Vzz lies along 6 different directions.", "At Fe, a coarser mesh of k-points may change the gradient by up to a quarter, or by 0.04 × 10²¹ V/m² where it is small."]}, "run_times": {"this_property": ["r²SCAN single point with electric field gradients, 2 runs (19 atoms, spin-polarised): 55 s (256 k-points) and 78 s (8×8×8 k-mesh) on 16 vCPUs (Intel Xeon)."]}}